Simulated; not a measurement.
{"formula": "RbSrTiBr6", "space_group": "Cc", "property": "band gap", "method": {"name": "HSE06, without phonons or spin–orbit coupling", "program": "dft", "known_error": "In our tests on 44 magnetic insulators of 3d metals, HSE06 missed the measured gap, mostly an edge of absorption, by 0.7 eV on average, and was usually too wide."}, "notes": ["Excitations within a partly filled d shell can absorb light far below this gap.", "Coordinates of k are in the reciprocal axes of the conventional cell.", "The remaining notes are on the crystal's structure and ground state.", "r²SCAN+U+rVV10 can choose the wrong magnetic order, or give one to a crystal that really has none.", "A U can give moments to a compound with one d electron that really has none, as it does the metal SrVO₃, and VO₂, whose ions really pair.", "With a U, an order of the d orbitals can distort a crystal far more than it really does."], "caution": "The crystal's structure or ground state is in some doubt; see the notes after the results.", "values": {"band_gap_eV": 2.63, "gap_type": "direct", "valence_top_at": "zone-boundary point k = (0, 1, 0)", "conduction_bottom_at": "zone-boundary point k = (0, 1, 0)", "least_direct_gap_eV": 2.63, "sizes_of_the_largest_moments_within_atomic_spheres_μB": {"Ti": 0.87}}, "structure": {"cell": {"a": 7.247, "b": 12.765, "c": 12.229, "beta": 90.4}, "sites": [["Rb", "4a", 0, 0.0004, 0], ["Sr", "4a", 0.003, 0.3346, 0.3039], ["Ti", "4a", 0.004, 0.3326, 0.8573], ["Br", "4a", 0.086, 0.1648, 0.7431], ["Br", "4a", 0.2023, 0.4569, 0.7397], ["Br", "4a", 0.2061, 0.129, 0.2417], ["Br", "4a", 0.2728, 0.2774, 0.9835], ["Br", "4a", 0.2862, 0.2717, 0.4851], ["Br", "4a", 0.4521, 0.004, 0.482]], "relaxed_in": "r²SCAN+U+rVV10 (U = 1.4 eV on Ti)", "starting_structure": "a calculated one from the Alexandria database"}, "ground_state": {"method": "r²SCAN+U+rVV10", "program": "dft", "energy_above_hull_meV_per_atom": 43, "band_gap_eV": 1.7, "magnetic_order": "ferromagnetic", "kind_of_order_is_decided_in_this_method": false}, "notes_on_the_results": {"notes": ["Both edges belong to the majority spin.", "The conduction bands are as low at the zone-boundary point k = (0, 1, 0.5), to within 0.01 eV.", "The remaining notes are on the crystal's structure and ground state.", "The crystal's relaxation moved far from the starting structure.", "The crystal's relaxation began in space group P-31c with 18 atoms in the primitive cell, and didn't keep that symmetry.", "The magnetic order is undecided, since the lowest states are too close to rank with confidence. The spins lie 7.2 Å or more apart and hardly couple, so they would be paramagnetic at all but the lowest temperatures.", "The gap depends on the order: in r²SCAN+U+rVV10 and on the same k-points, another state, with opposed spins and no net moment, has a gap that is 0.07 eV wider."]}, "run_times": {"this_property": ["HSE06 single point with band energies (18 atoms, 18 k-points, bands at 4 k-points, spin-polarised): 2.4 min on 32 vCPUs (Intel Xeon)."]}}